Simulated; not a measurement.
{"material": "amorphous Si₃₆H₃₂N₃₂ at 2.284 g/cm³", "family": "covalent amorphous films", "design": {"base": "Si", "second": "H", "second_percent": 32, "third": "N", "third_percent": 32, "fourth": null, "fourth_percent": 0, "packing": 90}, "nominal_atomic_percent": {"H": 32.0, "N": 32.0, "Si": 36.0}, "method": "One cell of this glass, which learned potentials quenched from the melt and DFT then relaxed. One cell's values scatter about the glass's. Springs hindered gas molecules from forming while it was hot, and where there is Si they also hinder any O from bonding to C or H. The density is an input. So fast a quench leaves far more dangling bonds than a real film has, and the composition may really crystallise or unmix. VASP then calculated the cells in r²SCAN+rVV10 at one k-point, without spin. A cell counts as relaxed if no force is over 0.15 eV/Å. A learned potential proposes how the ions follow a strain or a field, and directions in which it slides are pinned. That can leave one cell's modulus a fifth too high. The moduli are Voigt's averages, an upper bound. Neighbours are counted within 0.4 Å of the sum of their covalent radii but not across four-membered rings, and their means are over the atoms other than hydrogen. The mean bond length averages each kind of bond's median, and leaves out bonds to hydrogen. The formation energy is from the elements' crystals and molecules, whose runs had their own cutoff and k-meshes, with no correction. The electrons' responses are plain r²SCAN's. The spectrum is of independent electrons on a finer mesh, with the empty bands raised by HSE06's shift. The index is at 633 nm, from ε∞ in a finite field, with that spectrum's dispersion. A defect's absorption can pull a cell's index below √ε∞.", "check_against_measurements": {"summary": "Against measurements on deposited films, at their measured densities, this method's mean error, and its root-mean-square error in a change, were: Young's modulus 15% high and 31% (9 cases, and 4 with no value); index 31% high and 76% (10 cases, and 7 with no value); dielectric constant κ 4% low and 23% (13 cases, and 1 with no value). Over amorphous materials of all sorts, they were 1% high and 2% for 50 bond lengths, and 1% high and 13% for 53 coordination numbers. The index did no better than predicting no change. No formation energy or thermal conductivity was compared.", "properties": {"Young's modulus": {"bar": "missed, with an error in a change of 31%, against a bar of 22% and 143% for predicting no change", "least_change_taken_as_resolved": "37%"}, "dielectric constant κ": {"bar": "missed, with an error in a change of 23%, against a bar of 15% and 40% for predicting no change", "least_change_taken_as_resolved": "27%"}, "mean bond length": {"bar": "missed, with an error in a change of 2.7% among films, against a bar of 2% and 22% for predicting no change", "least_change_taken_as_resolved": "4%"}, "mean coordination number": {"bar": "missed, with an error in a change of 13% (15% among films), against a bar of 10% and 69% for predicting no change", "least_change_taken_as_resolved": "17%"}}, "failed": {"refractive index": "an error in a change of 76%, against a bar of 3.5% and 18% for predicting no change"}}, "atoms_in_the_cell": {"H": 41, "N": 41, "Si": 46}, "density_g_per_cm3": 2.284, "youngs_modulus_gpa": 102.264, "mean_coordination": 3.529, "mean_bond_length_angstrom": 1.781, "formation_energy_ev_per_atom": -0.592, "pressure_gpa": 2.428, "static_dielectric_constant": 6.316, "refractive_index": 2.038, "bulk_modulus_gpa": 76.315, "shear_modulus_gpa": 40.052, "electronic_dielectric_constant": 3.965, "hse06_gap_between_levels_at_gamma_ev": 1.674, "failures": [], "structure_from_the_learned_potential": {"cubic_cell_side_angstrom": 11.152, "positions_angstrom": {"H": [[6.825, 2.4, 9.844], [9.447, 7.403, 8.51], [0.693, 9.813, 7.669], [3.697, 0.18, 10.495], [2.712, 0.405, 4.226], [2.396, 2.602, 2.354], [5.042, 1.51, 8.714], [3.867, 8.929, 10.196], [1.667, 1.053, 9.072], [3.35, 10.419, 2.651], [8.747, 3.441, 9.67], [11.029, 7.816, 6.932], [3.586, 3.743, 9.172], [0.016, 0.463, 10.797], [4.535, 2.464, 0.122], [1.427, 8.052, 9.558], [10.524, 7.142, 2.127], [5.839, 4.171, 9.0], [9.083, 3.846, 8.089], [2.193, 1.223, 0.329], [4.142, 8.78, 1.894], [9.816, 5.462, 3.203], [9.144, 11.004, 7.262], [8.466, 9.699, 5.561], [10.678, 1.371, 8.081], [2.447, 9.678, 0.516], [5.214, 10.938, 1.953], [10.875, 2.927, 10.436], [8.192, 0.655, 4.972], [0.216, 2.204, 1.31], [1.666, 3.24, 10.518], [6.937, 3.801, 0.437], [9.908, 6.864, 10.669], [0.087, 8.748, 0.49], [6.321, 0.759, 0.316], [6.927, 10.169, 7.676], [5.819, 10.253, 10.212], [10.014, 9.649, 10.144], [1.066, 4.098, 1.279], [0.22, 3.889, 4.497], [6.361, 9.777, 5.635]], "N": [[3.574, 7.249, 4.518], [7.386, 4.493, 2.83], [0.753, 6.941, 4.699], [4.787, 3.37, 2.627], [1.606, 0.821, 6.534], [2.369, 5.173, 6.109], [8.666, 1.923, 0.518], [7.692, 5.019, 6.235], [1.578, 8.444, 2.638], [8.119, 9.611, 0.961], [6.671, 2.814, 4.924], [2.041, 9.316, 5.385], [9.333, 0.183, 2.764], [9.17, 7.268, 5.18], [0.871, 10.99, 2.074], [7.735, 5.855, 9.674], [1.4, 6.524, 0.562], [2.954, 2.823, 4.861], [5.401, 6.505, 2.513], [7.233, 7.586, 7.329], [4.735, 0.353, 6.493], [4.964, 3.359, 6.909], [2.444, 5.073, 3.174], [6.321, 7.337, 5.05], [6.186, 4.503, 0.446], [4.455, 8.648, 6.869], [7.608, 8.506, 10.002], [9.558, 2.887, 2.948], [4.951, 4.968, 5.037], [6.992, 1.652, 2.601], [1.341, 3.275, 7.856], [7.798, 6.754, 1.141], [9.336, 4.598, 0.727], [9.403, 2.802, 5.766], [3.503, 4.879, 0.531], [1.514, 5.492, 8.905], [0.319, 1.361, 4.243], [7.192, 1.579, 7.232], [8.09, 0.14, 9.641], [10.662, 5.267, 6.633], [10.737, 9.581, 4.263]], "Si": [[3.658, 8.778, 5.278], [5.074, 6.49, 4.216], [6.238, 0.113, 2.971], [7.702, 6.699, 5.879], [3.687, 4.023, 5.895], [10.477, 2.739, 4.391], [8.596, 9.852, 10.455], [2.125, 3.889, 9.298], [7.131, 8.253, 0.524], [2.044, 5.176, 1.447], [9.094, 4.442, 2.456], [4.101, 6.347, 10.742], [5.072, 10.703, 4.962], [6.067, 8.403, 6.409], [0.977, 8.588, 4.241], [1.097, 4.879, 7.286], [7.87, 0.137, 7.942], [1.819, 10.282, 6.819], [7.92, 1.901, 5.682], [3.995, 10.228, 7.556], [8.671, 1.632, 2.205], [0.966, 1.621, 7.896], [8.007, 7.356, 8.826], [0.536, 7.721, 1.437], [4.653, 3.686, 0.928], [8.792, 6.014, 11.087], [5.431, 1.726, 7.311], [6.691, 5.663, 1.844], [9.123, 8.914, 4.482], [2.245, 6.092, 4.603], [1.931, 6.744, 10.02], [7.396, 1.324, 10.661], [1.924, 1.403, 4.961], [4.417, 10.249, 9.801], [6.112, 5.277, 9.919], [10.682, 6.825, 5.894], [9.238, 4.239, 6.71], [9.512, 3.194, 10.881], [10.914, 11.103, 3.375], [8.189, 10.005, 2.63], [0.812, 0.974, 0.783], [3.162, 3.455, 3.278], [6.398, 3.097, 3.266], [4.964, 7.73, 1.28], [6.198, 4.143, 5.886], [2.175, 9.898, 1.943]]}}, "structure_relaxed_by_dft": {"cubic_cell_side_angstrom": 11.152, "positions_angstrom": {"H": [[6.634, 2.242, 10.041], [9.438, 7.38, 8.511], [0.709, 9.838, 7.617], [3.724, 0.149, 10.5], [2.39, 0.397, 3.955], [2.39, 2.651, 2.287], [5.015, 1.593, 8.817], [4.071, 8.909, 10.323], [1.644, 1.054, 9.024], [3.37, 10.486, 2.52], [8.525, 3.334, 9.701], [11.091, 7.82, 6.928], [3.58, 3.671, 9.216], [11.063, 0.483, 10.775], [4.478, 2.397, 0.137], [1.526, 8.067, 9.525], [10.537, 7.152, 2.123], [5.837, 4.142, 8.953], [9.15, 3.903, 8.166], [2.119, 1.219, 0.246], [4.123, 8.741, 1.886], [9.777, 5.496, 3.135], [9.192, 11.094, 7.338], [8.594, 9.771, 5.586], [10.676, 1.402, 7.961], [2.371, 9.709, 0.444], [5.323, 10.755, 2.06], [10.753, 2.885, 10.316], [8.212, 0.65, 5.061], [0.188, 2.263, 1.245], [1.58, 3.256, 10.51], [6.925, 3.738, 0.432], [9.896, 6.855, 10.655], [0.069, 8.744, 0.444], [6.388, 0.521, 0.519], [7.004, 10.209, 7.822], [5.9, 10.38, 10.08], [10.047, 9.561, 10.086], [1.053, 4.123, 1.261], [0.174, 3.951, 4.502], [6.694, 9.749, 5.898]], "N": [[3.596, 7.287, 4.475], [7.358, 4.43, 2.794], [0.766, 6.954, 4.656], [4.787, 3.358, 2.627], [1.669, 0.813, 6.479], [2.381, 5.193, 6.086], [8.602, 1.928, 0.595], [7.702, 5.031, 6.266], [1.586, 8.492, 2.587], [8.204, 9.534, 0.985], [6.698, 2.83, 4.962], [2.072, 9.308, 5.355], [9.338, 0.169, 2.786], [9.192, 7.291, 5.197], [0.834, 11.033, 2.041], [7.712, 5.85, 9.665], [1.427, 6.547, 0.541], [2.903, 2.836, 4.839], [5.386, 6.478, 2.493], [7.207, 7.58, 7.329], [4.849, 0.339, 6.617], [4.956, 3.361, 6.899], [2.46, 5.096, 3.152], [6.362, 7.33, 5.014], [6.17, 4.438, 0.418], [4.483, 8.681, 6.776], [7.606, 8.495, 10.015], [9.531, 2.894, 2.969], [4.954, 4.971, 5.022], [6.968, 1.559, 2.693], [1.367, 3.277, 7.819], [7.758, 6.701, 1.116], [9.311, 4.561, 0.688], [9.389, 2.842, 5.809], [3.518, 4.867, 0.522], [1.549, 5.474, 8.902], [0.238, 1.4, 4.278], [7.217, 1.638, 7.334], [8.165, 0.157, 9.743], [10.681, 5.29, 6.633], [10.786, 9.593, 4.242]], "Si": [[3.743, 8.9, 5.155], [5.09, 6.508, 4.214], [6.258, 11.129, 3.168], [7.706, 6.71, 5.89], [3.682, 4.019, 5.884], [10.435, 2.784, 4.424], [8.648, 9.815, 10.471], [2.117, 3.855, 9.288], [7.143, 8.237, 0.536], [2.051, 5.187, 1.43], [9.067, 4.425, 2.428], [4.131, 6.315, 10.731], [4.634, 0.004, 4.823], [6.12, 8.492, 6.341], [1.02, 8.606, 4.213], [1.122, 4.89, 7.266], [7.912, 0.191, 8.036], [1.864, 10.266, 6.78], [7.915, 1.905, 5.752], [4.056, 10.211, 7.528], [8.63, 1.615, 2.275], [0.978, 1.617, 7.813], [7.985, 7.363, 8.803], [0.541, 7.743, 1.415], [4.635, 3.631, 0.924], [8.779, 5.992, 11.068], [5.434, 1.735, 7.403], [6.656, 5.603, 1.828], [9.179, 8.942, 4.516], [2.276, 6.134, 4.58], [1.966, 6.739, 10.001], [7.345, 1.209, 10.811], [1.892, 1.383, 4.888], [4.472, 10.242, 9.789], [6.116, 5.224, 9.905], [10.714, 6.842, 5.879], [9.251, 4.267, 6.762], [9.412, 3.141, 10.858], [10.918, 11.134, 3.39], [8.219, 9.985, 2.656], [0.741, 0.996, 0.741], [3.156, 3.462, 3.269], [6.38, 3.03, 3.299], [4.976, 7.716, 1.284], [6.197, 4.16, 5.898], [2.151, 9.957, 1.884]]}}, "run_times": ["melt and quenches on learned NEPs in LAMMPS, and an anneal on PET-MAD-S 1.6, 6 runs (128 to 129 atoms): 7,130 to 8,171 s each on 4 vCPUs (AMD EPYC).", "r²SCAN+rVV10 relaxation in VASP, 6 runs (128 to 129 atoms): 760 to 2,129 s each on 16 vCPUs (AMD EPYC, Intel Xeon).", "r²SCAN response to a field in VASP, 4 runs (128 atoms): 814 to 1,475 s each on 16 vCPUs (AMD EPYC).", "r²SCAN+rVV10 force constants in VASP, 4 runs (128 atoms): 563 to 877 s each on 16 vCPUs (AMD EPYC, Intel Xeon).", "r²SCAN+rVV10 elastic constants in VASP, 6 runs (128 to 129 atoms): 1,224 to 1,496 s each on 16 vCPUs (AMD EPYC).", "HSE06 levels in VASP, 4 runs (128 atoms): 117 to 167 s each on 16 vCPUs (AMD EPYC).", "r²SCAN optical spectrum in VASP, 4 runs (128 atoms): 359 to 694 s each on 16 vCPUs (AMD EPYC, Intel Xeon)."]}